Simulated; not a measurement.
{"formula": "ZnFe2O4", "space_group": "Fd-3m", "property": "the elastic constants, and the bulk, shear and Young's moduli", "method": {"name": "small strains, starting from the crystal as relaxed in r²SCAN+D3", "program": "our DFT code", "run_in": "r²SCAN+D3", "as_run": ["Our DFT code strained the relaxed crystal, in r²SCAN+D3."], "in_general": "The cell is strained slightly along each independent direction, its atoms are relaxed, and the elastic constants are read from the stresses, in the ground state's own method and magnetic order. The moduli are Hill's means for a dense polycrystal at 0 K. They say how a perfect crystal gives at first, and nothing of when it yields or breaks. Our DFT code, VASP or ABINIT gives the forces and stresses, and our own scripts fit the constants to them. Outside our DFT code they also relax the atoms, and they correct VASP's stress for its cutoff."}, "notes": ["Our DFT code strained the relaxed crystal, in r²SCAN+D3."], "structure": {"origin_choice": 2, "cell": {"a": 8.403}, "sites": [["Zn", "8a", 0.125, 0.125, 0.125], ["Fe", "16d", 0.5, 0.5, 0.5], ["O", "32e", 0.2602, 0.2602, 0.2602]], "relaxed_in": "r²SCAN+D3", "starting_structure": "a measured one from the Crystallography Open Database"}, "values": {"bulk_modulus_in_GPa": 186, "shear_modulus_in_GPa": 70, "Young's_modulus_in_GPa": 188}, "notes_on_the_results": {"notes": ["Elastic constants in GPa (atoms relaxed under strains of about 1%, averaged over magnetic domains): C₁₁ = 251, C₁₂ = 154, C₄₄ = 90.3.", "A polycrystal, by Hill's mean: bulk modulus 186 GPa, shear modulus 70.5 GPa, Young's modulus 188 GPa, Poisson's ratio 0.33."]}, "run_times": {"this_calculation": ["Our DFT code, r²SCAN+D3 relaxation in a fixed cell for the elastic constants, 5 runs (28 atoms, 64 k-points, spin-polarised): from 60 s (1 step) to 5.8 min (5 steps) on 16 vCPUs (Intel Xeon), summing to 21 min."]}}